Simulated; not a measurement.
{"formula": "TaMn2", "space_group": "P6_3/mmc", "property": "relaxed structure and ground state", "method": {"name": "r²SCAN+D3", "program": "dft", "in_general": "The crystal is relaxed with density functional theory in a plane-wave PAW code, using r²SCAN+D3, with spin. That is r²SCAN, a meta-GGA functional, with the D3(BJ) correction for dispersion forces. DFT starts from a learned potential's guess (PET-MAD or PET-OMat) where that lies near the starting structure, and from the starting structure too where the guess goes far. A few collinear magnetic orders are tried wherever a moment survives, and the relaxation keeps the starting symmetry unless such an order lowers it. All this is at 0 K, for perfectly ordered crystals, without zero-point energy, spin–orbit coupling or a Hubbard U. D3 adds an attraction between pairs of atoms, whose strength goes by their elements and their numbers of neighbours. It is used with Becke–Johnson damping and without its three-body term. D4 has one, but its pair terms differ too, since they depend on charges and have other fitted numbers. In the binding between layers, chains or molecules, that difference outweighed the triples in about half of 38 crystals that we compared. For some elements the pairs' strength can change abruptly with the number of neighbours, which put steps of up to 75 meV per atom in the energies of their measured crystals as we scaled the cells. Such steps turned up with Cr, Mn, Fe, Co, Ni, Ge, Mo, Tc, Ru, Pd, In, Sn, W, Re, Tl and Pb, though seldom with some of them.", "caveats": ["In our tests, without D3, r²SCAN made most magnetic metals' net moments too large, a few by over half. A weak moment can be several times too large, and even a large one may not be real."]}, "notes": ["In our tests, without D3, r²SCAN made most magnetic metals' net moments too large, a few by over half. A weak moment can be several times too large, and even a large one may not be real.", "The dispersion term of r²SCAN+D3 can change abruptly with an atom's number of neighbours. As we scaled measured crystals' cells, this put steps of up to 75 meV per atom in the energies of some with Mn. We didn't check this crystal or its elements' references for such a step. One could make its cell and energy wrong."], "caution": "Some of these results are doubtful; see the notes after them.", "values": {"volume_Å3_per_atom": 13.97, "density_g_per_cm3": 11.53, "formation_energy_eV_per_atom": -0.112, "band_gap_eV": 0.0, "magnetic_order": "antiferromagnetic", "net_spin_moment_μB_per_formula_unit": 0.0, "largest_atomic_spin_moment_μB": 2.64}, "structure": {"cell": {"a": 4.935, "c": 7.946}, "sites": [["Ta", "4f", "1/3", "2/3", 0.0679], ["Mn", "2a", 0, 0, 0], ["Mn", "6h", 0.8286, 0.6572, 0.25]], "relaxed_in": "r²SCAN+D3", "starting_structure": "a calculated one from the Materials Project", "before_relaxation": {"space_group": "P6_3/mmc", "cell": {"a": 4.952, "c": 7.869}, "sites": [["Ta", "4f", "1/3", "2/3", 0.0603], ["Mn", "2a", 0, 0, 0], ["Mn", "6h", 0.8301, 0.6602, 0.25]]}}, "notes_on_the_results": {"notes": ["Relaxed TaMn₂: space group P6_3/mmc, 12 atoms in the primitive cell, 13.97 Å³ per atom, 11.53 g/cm³", "Neighbours: Ta has 12 Mn (6 at 2.86, 3 at 2.88 and 3 at 2.90 Å) and 4 Ta (1 at 2.89 and 3 at 3.05 Å). Mn1 has 6 Mn at 2.47 Å and 6 Ta at 2.90 Å [icosahedron]. Mn2 has 6 Mn (2 at 2.40, 2 at 2.47 and 2 at 2.54 Å) and 6 Ta (4 at 2.86 and 2 at 2.88 Å) [icosahedron].", "Formation energy: −0.112 eV per atom, from bcc Ta (space group Im-3m) and antiferromagnetic δ-Mn (space group Im-3m, not its usual form).", "Magnetism: antiferromagnetic, with no net moment. Spins are opposed in 2/3 of the Mn2–Mn2 pairs at 2.40 Å and in all of the Mn1–Mn2 pairs at 2.47 Å. The moments within atomic spheres, whose radii are about 0.4 of each atom's shortest bond and so grow with it, are Mn1 ±2.52, Mn2 ±2.64 μB.", "This is the lowest state found from 41 collinear starts. On one structure close to the final one, rougher runs with fewer k-points give the states these energies in meV per Mn, by the share of pairs that are opposed: this order (2/3 of Mn2–Mn2 at 2.40 Å and all of Mn1–Mn2 at 2.47 Å), −100; 2/3 of Mn2–Mn2 at 2.40 Å and none of Mn1–Mn2 at 2.47 Å (1.1 to 2.4 μB on Mn), −60; 2/3 of Mn2–Mn2 at 2.40 Å and half of Mn1–Mn2 at 2.47 Å, −56; parallel (0.8 to 2.1 μB on Mn), 0. With each relaxed and with the full k-points, this state lies 74 meV per Mn below parallel spins. The list leaves out further states, from −46 up.", "By our own fit to the orders' energies, the couplings compete. So a non-collinear order, which this search leaves out, may be lower.", "This order strains the crystal by up to 1.1% and shifts atoms by up to 0.06 Å, which is averaged out in the structure above.", "Band gap (r²SCAN+D3): none, so it is a metal. The density of states at the Fermi level, averaged over about 0.1 eV, is 0.80 per eV per atom."], "on_the_method": {"caveats": ["By our own fit to the orders' energies, the couplings compete. So a non-collinear order, which this search leaves out, may be lower."]}}, "run_times": {"this_calculation": ["r²SCAN+D3 single point, 6 runs (12 atoms, spin-polarised): from 14 s (75 k-points) to 69 s (245 k-points, light settings) on 4 vCPUs, summing to 3.8 min.", "r²SCAN+D3 single point, 2 runs (spin-polarised, light settings): 2.3 min (12 atoms, 245 k-points) and 6.3 min (24 atoms, 120 k-points) on 16 vCPUs (Intel Xeon).", "r²SCAN+D3 relaxation, 10 runs (spin-polarised): from 16 s (12 atoms, 320 k-points, 7 steps) to 2.4 min (24 atoms, 128 k-points, 6 steps) on 16 vCPUs, summing to 9.7 min.", "r²SCAN+D3 single point, 21 runs (12 atoms): from 7 s (75 k-points, spin-polarised) to 1.8 min (245 k-points, spin-polarised, light settings) on 4 vCPUs, summing to 11 min.", "r²SCAN+D3 single point, 23 runs (spin-polarised): from 9 s (12 atoms, 245 k-points, light settings) to 1.9 min (24 atoms, 280 k-points) on 16 vCPUs, summing to 13 min.", "r²SCAN+D3 single point with band energies (24 atoms, 280 k-points, bands at 150 k-points, spin-polarised): 85 s on 16 vCPUs (Intel Xeon).", "s-dftd3, D3 dispersion energies at several volumes (12 atoms): 1 s on 4 vCPUs (AMD EPYC).", "Together these used 9.8 vCPU-hours."]}}